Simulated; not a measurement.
{"formula": "Na2CaHfH8", "space_group": "I-4", "property": "relaxed structure and formation energy", "method": {"name": "r²SCAN", "program": "dft", "known_error": "On compounds other than oxides and halides in our tests, it missed measured formation enthalpies by 0.06 eV per atom and volumes by 1.6% on average. Its competing phases and elements may have used any of our builds. Put on one zero, their energies agreed within 0.13 meV per atom in nine of ten, but about one magnetic run in fifty ended in another state."}, "notes": ["A learned potential took the relaxation's first steps, and DFT finished it. No distortion of lower symmetry was looked for, except any that an order of spins or orbitals brings, so the crystal may be unstable against one.", "The values with spin–orbit coupling rest on a further run, with no atom moved. All the others leave it out.", "The hull is built from a list of measured and predicted phases of these elements, in the same method. Most of those were relaxed by a learned potential and then loosely by DFT, which in a few left the potential's cell as it was.", "In our tests the cohesive energies of 22 transition metals missed by 0.4 eV per atom on average, and a compound carries its elements' errors in proportion.", "The formation energy leaves out zero-point energy, which matters with so much hydrogen.", "A label such as Na1 counts that element's sites, in the structure's order.", "The formation energy is relative to bcc Na, fcc Ca, hcp Hf and H₂ molecules.", "Our list of phases has no other structure of this formula, so none was compared.", "The gap in r²SCAN is typically 20 to 30% too narrow, by our tests."], "values": {"formation_energy_eV_per_atom": -0.427, "energy_above_hull_meV_per_atom": 69, "cohesive_energy_eV_per_atom": 2.87, "band_gap_eV": 2.81, "gap_is_direct": false, "least_direct_gap_eV": 3.38, "density_g_per_cm3": 3.2, "volume_Å3_per_atom": 11.8, "magnetic_order": "none", "formation_energy_with_spin_orbit_eV_per_atom": -0.426, "band_gap_with_spin_orbit_eV": 2.79, "least_direct_gap_with_spin_orbit_eV": 3.37, "dimensions_of_bonding": 3, "is_polar": false, "nearest_neighbours_Å": {"Hf–H": 1.96, "Na–H": 2.14, "Ca–H": 2.28}, "neighbours": {"Na1": "4 H at 2.16 Å [NaH₄, with angles of 99 and 134°]", "Na2": "4 H at 2.14 Å [NaH₄, with angles of 96 and 143°]", "Ca": "8 H (4 at 2.28 and 4 at 2.34 Å)", "Hf": "8 H (4 at 1.96 and 4 at 1.97 Å) [HfH₈ triangular dodecahedron]", "H1": "1 Hf at 1.96 Å, 1 Na at 2.16 Å and 1 Ca at 2.28 Å", "H2": "1 Hf at 1.97 Å, 1 Na at 2.14 Å and 1 Ca at 2.34 Å"}, "shortest_distances_of_other_pairs_Å": {"Na–Na": 3.63, "Na–Ca": 3.63, "Na–Hf": 3.63, "Ca–Hf": 3.63}, "lowest_mixture_of_other_formulas": [{"formula": "Na2HfH6", "space_group": "P-62m", "share_of_atoms": 0.75, "formation_energy_eV_per_atom": -0.437, "structure_is_from": "our own calculations"}, {"formula": "CaH2", "space_group": "Pnma", "share_of_atoms": 0.25, "formation_energy_eV_per_atom": -0.673, "structure_is_from": "the Materials Project"}], "energy_above_that_mixture_meV_per_atom": 69}, "structure": {"cell": {"a": 5.398, "c": 9.723}, "sites": [["Na", "2a", 0, 0, 0], ["Na", "2c", 0, 0.5, 0.25], ["Ca", "2b", 0, 0, 0.5], ["Hf", "2d", 0, 0.5, 0.75], ["H", "8g", 0.1415, 0.3398, 0.9127], ["H", "8g", 0.1906, 0.2145, 0.6807]], "relaxed_in": "r²SCAN", "before_relaxation": {"source": "a calculated one, made by putting other elements into a structure from the Materials Project or the Crystallography Open Database and relaxing it with the learned potential PET-OMat", "space_group": "I-4", "cell": {"a": 5.403, "c": 9.891}, "sites": [["Na", "2a", 0, 0, 0], ["Na", "2c", 0, 0.5, 0.25], ["Ca", "2b", 0, 0, 0.5], ["Hf", "2d", 0, 0.5, 0.75], ["H", "8g", 0.147, 0.3343, 0.9091], ["H", "8g", 0.1938, 0.2177, 0.6781]]}}, "notes_on_the_results": {"notes": ["Through its 4 H, each Na shares corners with 4 Ca and 4 Hf. Through its 8 H, Ca shares edges with 4 Hf, and corners with 8 Na. Through its 8 H, Hf shares edges with 4 Ca, and corners with 8 Na.", "No moments survive from a start with parallel spins.", "The band gap is indirect, from a point near k = (0.33, 0.59, 0) to the zone-boundary point k = (0, 0, 1). The least direct gap lies at the zone-boundary point k = (0, 0, 1). Here k is in the reciprocal axes of the conventional cell."]}, "run_times": {"relaxation_and_ground_state": ["r²SCAN single point, 3 runs (12 atoms): from 5 s (4×4×4 k-mesh) to 11 s (245 k-points) on 4 vCPUs (AMD EPYC), summing to 25 s.", "r²SCAN relaxation (12 atoms, 75 k-points, 6 steps): 11 s on 4 vCPUs (AMD EPYC).", "r²SCAN single point with band energies, 3 runs (12 atoms, 75 k-points): from 7 s (bands at 13 k-points) to 22 s (bands at 82 k-points) on 4 vCPUs, summing to 36 s.", "r²SCAN+SOC single point with band energies (12 atoms, 4×4×4 k-mesh, bands at 10 k-points): 6 s on 16 vCPUs (AMD EPYC).", "Together these used 6.4 vCPU-minutes."]}}